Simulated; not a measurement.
{"formula": "Sr2CrNpO6", "space_group": "P-1", "property": "Mössbauer parameters", "of": {"nucleus": "237Np"}, "method": {"name": "r²SCAN", "program": "dft", "known_error": "In our tests its isomer shifts missed 6 measured ones by 6 mm/s on average, of a range of 92."}, "notes": ["The parameters are for atoms at rest. They are calculated with harder PAW data than usual. Velocities are for the γ ray of 59.54 keV. They are calculated without the U, on the structure and in the magnetic order that r²SCAN+U gave. The coupling is eQVzz, for the ground level's tabulated quadrupole moment Q of +3886 mb (Stone, IAEA, INDC(NDS)-0833, 2021).", "The isomer shift is against NpAl₂, from the density at the nucleus by a straight line that is fitted to the measured shifts of 6 sites. So few sites, of which only one is in a metal, make the known error itself unsure. The one of Np(VI) was missed by 16 mm/s when it was left out of the fit. We haven't compared this nucleus's calculated couplings with measured ones.", "Spin–orbit coupling is left out, which can move the gradients at and beside Np. In our tests it moved some heavy elements' by next to nothing, and Bi's in Bi₂Se₃ by over half.", "The gradients are those of the magnetic state, whose order, uneven filling of the orbitals or slight distortion can give a site a gradient or an asymmetry that the structure's symmetry forbids.", "The remaining notes are on the crystal's structure and ground state.", "The crystal's structure is within 0.1 Å of space group C2/m.", "The ground state's moments on neptunium are the spins alone, without the orbital moments that spin–orbit coupling brings. The real moments on neptunium, and their order, may be quite different, or they may vanish.", "In our tests on oxides, the gap in r²SCAN with a U missed measured ones by 0.5 eV on average, and was about as often too wide as too narrow.", "With spin–orbit coupling a gap in r²SCAN+U is usually too narrow, so it needn't be nearer the real one than the gap without.", "r²SCAN+U can choose the wrong magnetic order, or give one to a crystal that really has none.", "With a U, an order of the d orbitals can distort a crystal far more than it really does."], "caution": "The crystal's structure or ground state is in some doubt; see the notes after the results.", "structure": {"cell": {"a": 5.694, "b": 5.745, "c": 5.748, "alpha": 90.88, "beta": 119.63, "gamma": 119.13}, "sites": [["Sr", "2i", 0.4936, 0.24, 0.7495], ["Cr", "1a", 0, 0, 0], ["Np", "1g", 0, 0.5, 0.5], ["O", "2i", 0.0091, 0.7995, 0.2818], ["O", "2i", 0.0738, 0.3143, 0.2438], ["O", "2i", 0.4848, 0.2059, 0.1984]], "relaxed_in": "r²SCAN+U (U = 1 eV on Cr and 1 eV on Np)", "starting_structure": "a calculated one, made by putting other elements into a structure from the Materials Project or the Crystallography Open Database and relaxing it with the learned potential PET-OMat"}, "values": {"sites": {"Np": {"isomer_shift_mm_per_s": -39, "quadrupole_coupling_mm_per_s": null}}}, "ground_state": {"method": "r²SCAN+U", "program": "dft", "energy_above_hull_meV_per_atom": 14, "magnetic_order": "antiferromagnetic"}, "notes_on_the_results": {"notes": ["At Np the calculation gives a quadrupole coupling eQVzz of +27.09 mm/s, from Vzz = +13.8 at 65° to its shortest bond (to O) and η = 0.81, with Vzz in 10²¹ V/m².", "No quadrupole coupling is given as a value, since the f shell may be partly filled, and this calculation can't be relied on for which of its orbitals are filled.", "No hyperfine field is given, since at Np it usually comes mostly from the 5f electrons' orbital moment, which needs spin–orbit coupling.", "The remaining notes are on the crystal's structure and ground state.", "The crystal's relaxation began in space group I4/m with 10 atoms in the primitive cell, and didn't keep that symmetry.", "The electrons with a U may settle in several states, and this is the lowest that a search found in this cell."]}, "run_times": {"this_property": ["r²SCAN single point, 2 runs (20 atoms, spin-polarised): 36 s (36 k-points) and 2.0 min (150 k-points) on 16 vCPUs (Intel Xeon).", "r²SCAN single point with electric field gradients (20 atoms, 150 k-points, spin-polarised, 800 eV cutoff): 5.1 min on 16 vCPUs (Intel Xeon).", "Together these used 2.1 vCPU-hours."]}}